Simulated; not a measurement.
{"film": "amorphous AlN", "gas": "N₂", "method": "Plane-wave PAW DFT in VASP 6.6.1, at Γ, in fixed periodic cells with one neutral molecule or atom of the gas. The learned potential PET-MAD-S 1.6, with D3, proposed the sites and paths, and chose the optimiser's steps. Any structure here was then relaxed on r²SCAN+rVV10's own forces, with a cutoff of 400 eV and VASP's standard PAW datasets for most non-metals. Those settings also gave the vibrations, and leave multiple bonds such as N₂'s about 1% too long. Energies are single points at those structures, with more accurate datasets and a cutoff of 600 eV, in r²SCAN+rVV10, rev-vdW-DF2, PBE0-D3(BJ) and r²SCAN. The last lacks long-range dispersion, and any of them may prefer another site or path than the first's. Spin is assumed to be absent. Energies have no zero-point or thermal term, unless they say so.", "cells": "The film is modelled by 6 periodic cells, with no surface, which were chosen from 12 for a low energy and a wide gap. First the learned potential PET-MAD-S 1.6 quenched them from the melt at a median of about 100 K/ps, with springs to keep hot anions from pairing. r²SCAN, in an earlier build of our DFT code, then aged each by keeping whichever of over 100 local disturbances lowered it, and r²SCAN+rVV10 relaxed it to zero stress. This case tried 5 of them, with their atoms relaxed again in VASP.", "check_against_measurements": "This case has no verdict of its own. r²SCAN+rVV10's medians, with zero-point energy, were compared with measurements by marks that were set beforehand. For He, Ne, H₂, O₂, Ar and N₂ in plain, melt-quenched amorphous SiO₂ they're 0.07 eV from silica glass's heats of solution on average, and five bind too strongly. That passes the mark of 0.1 eV, but is 64% of their mean size, so it shows little more than that they're small. SiO₂ of ordinary density that was built by bond switching does the same.", "known_errors": "These are in r²SCAN+rVV10, with percentages of the values' mean size. A case's cells scatter by 0.12 eV (33%) on average, as a standard deviation, so a median of five is itself rough. In cells of 22 films, nearly all of light elements, eight k-points, relaxing at the final settings, or single points in a second code (our DFT code) each moved the value by at most 0.006 eV (under 2%) on average, as did eight copies of the cell with one molecule, in the learned potential. A harder search from another seed found a site more than 0.05 eV lower in 1 of 30 cells, by 0.38 eV (57% of that one).", "film_alone": {"atoms_in_a_cell": {"Al": 54, "N": 54}, "density_g_per_cm3": 3.12, "median_gap_at_Γ_eV": {"r²SCAN+rVV10": 2.69, "rev-vdW-DF2": 2.27, "PBE0-D3(BJ)": 4.21, "r²SCAN": 2.74}}, "definitions": "A cell's energy of solution is that of moving one molecule or atom from the vacuum to the lowest site found in that cell, and is negative where it binds. The gas has to stay whole, with no new covalent bond, though it may bind to a metal's ion, and H₂O, NH₃, HF and H₂ to any cation. The potential relaxed it from dozens of starts in each cell, and r²SCAN+rVV10 from the lowest few of those. A real film also has rare sites that cells so small lack, which could hold the first of a gas more tightly. The gas's vibrations are harmonic, with the film held. One whose force constant is negative or under 0.05 eV/Å² is listed as soft, and is raised to that wherever it's used. The film's strain energy is that of its atoms as they stand, with the gas taken away, minus the relaxed film's. Two of the film's atoms count as bonded up to 0.33 Å beyond their covalent radii's sum, but not a metal to a metal, Si or Ge, nor two cations that only share an edge. A bond is listed as broken or made only if their distance also changes by more than 0.5 Å.", "cells_with_a_value": 5, "doubts": ["Some of these results are doubtful; see the notes after them."], "free_gas_in_r²SCAN+rVV10": {"bonds_Å": [1.111], "wavenumbers_per_cm": [2500]}, "median_energy_of_solution_eV": {"r²SCAN+rVV10": 2.52, "rev-vdW-DF2": 2.4, "PBE0-D3(BJ)": 2.7, "r²SCAN": 2.86}, "methods_with_dispersion_agree": {"on_the_sign": true, "spread_eV": 0.3, "as_a_percent_of_r²SCAN+rVV10's": 12}, "r²SCAN+rVV10's_median_with_the_gas's_zero-point_energy_eV": 2.6, "by_cell": {"cell 1": {"energy_above_the_free_gas_eV": {"r²SCAN+rVV10": 3.01, "rev-vdW-DF2": 2.9, "PBE0-D3(BJ)": 3.1, "r²SCAN": 3.35}, "r²SCAN+rVV10": {"zero-point_energy_above_the_free_gas's_eV": 0.07, "gas's_wavenumbers_per_cm": [170, 220, 320, 380, 390, 2220], "gas's_bonds_Å": [1.132], "nearest_contacts_Å": "N···Al 2.11, N···Al 2.30, N···N 2.48, N···N 2.49, N···N 2.51, N···N 2.52", "gas's_Bader_charge": -0.52, "from_its_centre_to_the_untouched_film's_nearest_atom_Å": 2.27, "film's_largest_move_Å": "N 0.22", "film's_strain_energy_eV": 0.44, "film's_bonds_changed": "none", "gas's_atoms_from_its_centre_Å": "N 0.38 -0.25 0.34; N -0.38 0.25 -0.34", "film's_atoms_within_4_Å_of_that_centre": "Al 0.55 1.69 -1.57; N 1.59 1.90 0.00; Al 0.43 2.07 1.41; N -1.25 -2.04 -0.88; Al 0.10 -2.54 0.41; N 0.89 0.01 -2.51; N -2.52 0.11 0.89; Al -1.41 -0.46 2.25; N -0.07 0.85 2.64; Al -0.46 -1.37 -2.48; N 1.85 -2.14 -0.64; N -0.26 -1.93 2.18; Al -2.46 1.74 -0.26; Al 1.11 -0.58 2.91; Al -2.85 -1.38 -0.22; N -1.02 3.01 0.66; Al 3.08 0.82 0.60; Al 2.53 -0.89 -1.93; N 2.77 -0.47 1.91; N -2.12 2.08 -2.05; Al 2.90 -2.14 0.97; N 3.75 0.28 -1.08"}}, "cell 2": {"energy_above_the_free_gas_eV": {"r²SCAN+rVV10": 1.45, "rev-vdW-DF2": 1.48, "PBE0-D3(BJ)": 1.52, "r²SCAN": 1.8}, "r²SCAN+rVV10": {"zero-point_energy_above_the_free_gas's_eV": 0.07, "gas's_wavenumbers_per_cm": [160, 230, 250, 290, 340, 2320], "gas's_bonds_Å": [1.123], "nearest_contacts_Å": "N···Al 2.07, N···Al 2.33, N···Al 2.48, N···N 2.54, N···N 2.54, N···N 2.61", "gas's_Bader_charge": -0.38, "from_its_centre_to_the_untouched_film's_nearest_atom_Å": 2.49, "film's_largest_move_Å": "N 0.12", "film's_strain_energy_eV": 0.18, "film's_bonds_changed": "none", "gas's_atoms_from_its_centre_Å": "N -0.34 -0.44 0.08; N 0.34 0.44 -0.08", "film's_atoms_within_4_Å_of_that_centre": "Al -0.99 -2.14 -0.90; Al 0.60 0.82 2.36; N 0.53 -1.77 -1.90; N 0.13 -1.00 2.51; N -2.14 1.68 -0.61; Al 2.20 -1.48 -0.91; Al -2.01 0.48 -1.96; Al 2.16 1.87 -0.31; Al -2.28 1.32 1.26; N 1.79 1.91 1.53; N -0.85 1.96 2.21; N 0.72 2.82 -1.09; N 2.94 0.31 -0.99; N -2.54 -1.25 -1.45; N -0.66 -3.20 0.59; N -0.54 0.96 -3.15; N -2.96 -0.38 1.51; N 2.30 -2.35 0.80; Al -1.11 3.16 -0.82; Al 0.52 -0.60 -3.40; Al -0.84 -2.66 2.36; Al 1.73 -2.00 2.58; Al -3.83 -0.77 -0.05; Al 0.33 3.48 1.82; Al 0.37 2.73 -2.88"}}, "cell 3": {"energy_above_the_free_gas_eV": {"r²SCAN+rVV10": 1.77, "rev-vdW-DF2": 1.7, "PBE0-D3(BJ)": 1.77, "r²SCAN": 2.12}, "r²SCAN+rVV10": {"zero-point_energy_above_the_free_gas's_eV": 0.08, "gas's_wavenumbers_per_cm": [190, 250, 290, 320, 330, 2320], "gas's_bonds_Å": [1.122], "nearest_contacts_Å": "N···Al 2.11, N···N 2.39, N···Al 2.40, N···N 2.62, N···N 2.63, N···N 2.65", "gas's_Bader_charge": -0.4, "from_its_centre_to_the_untouched_film's_nearest_atom_Å": 1.93, "film's_largest_move_Å": "N 0.69", "film's_strain_energy_eV": 0.33, "film's_bonds_changed": {"made": {"Al–N": 1}}, "gas's_atoms_from_its_centre_Å": "N -0.28 0.47 0.11; N 0.28 -0.47 -0.11", "film's_atoms_within_4_Å_of_that_centre": "N 2.41 0.29 -0.90; N -2.20 -1.08 -0.85; Al -0.83 2.49 0.35; Al 1.21 1.32 -2.09; N -1.32 -1.19 2.16; Al 2.04 -1.54 -1.33; N 1.78 -0.93 2.07; Al -1.04 -0.79 -2.59; Al 0.87 1.04 2.60; N 0.68 2.72 -0.88; Al 0.27 -2.13 2.05; Al -1.93 -2.15 0.69; Al 2.84 0.22 0.89; N -0.72 1.98 2.20; N -2.36 2.01 -0.74; N -0.40 0.92 -3.06; N 2.17 1.85 1.59; Al -1.97 0.48 2.58; N 0.56 -1.86 -2.72; Al -3.34 0.46 -0.41; N -0.42 -3.39 0.90; N 2.31 -2.90 -0.06; Al -1.74 2.16 -2.50; Al 2.16 3.19 0.17; N -3.54 0.44 1.49"}}, "cell 4": {"energy_above_the_free_gas_eV": {"r²SCAN+rVV10": 3.02, "rev-vdW-DF2": 2.95, "PBE0-D3(BJ)": 3.01, "r²SCAN": 3.36}, "r²SCAN+rVV10": {"zero-point_energy_above_the_free_gas's_eV": 0.08, "gas's_wavenumbers_per_cm": [140, 250, 330, 380, 410, 2230], "gas's_bonds_Å": [1.133], "nearest_contacts_Å": "N···N 2.27, N···Al 2.38, N···Al 2.40, N···N 2.43, N···Al 2.45, N···N 2.49", "gas's_Bader_charge": -0.45, "from_its_centre_to_the_untouched_film's_nearest_atom_Å": 2.19, "film's_largest_move_Å": "N 0.24", "film's_strain_energy_eV": 0.51, "film's_bonds_changed": "none", "gas's_atoms_from_its_centre_Å": "N 0.38 0.06 0.41; N -0.38 -0.06 -0.41", "film's_atoms_within_4_Å_of_that_centre": "N 2.19 -0.71 -0.73; Al -1.37 0.15 2.12; Al 0.91 -1.25 -2.01; Al -0.22 2.55 0.30; N -2.56 -0.34 0.64; N -1.23 2.11 -1.28; Al 2.13 0.96 -1.55; N -0.46 1.80 2.10; N -0.11 -1.34 2.49; N 1.51 2.35 -0.48; Al -2.56 0.70 -1.06; N -0.76 -2.19 -1.77; Al -2.23 -2.01 -0.53; N 1.07 0.31 -3.04; Al 2.54 -1.98 0.63; Al 1.48 -0.42 2.93; Al -0.03 -2.96 1.65; Al -0.21 1.79 -2.95; Al 2.69 2.24 1.01; N 2.40 1.20 2.50; N 1.28 -3.52 0.30; N -2.87 -0.66 -2.36; N -1.62 -3.32 0.77; Al 0.29 -3.58 -1.36"}}, "cell 5": {"energy_above_the_free_gas_eV": {"r²SCAN+rVV10": 2.52, "rev-vdW-DF2": 2.4, "PBE0-D3(BJ)": 2.7, "r²SCAN": 2.86}, "r²SCAN+rVV10": {"zero-point_energy_above_the_free_gas's_eV": 0.08, "gas's_wavenumbers_per_cm": [180, 280, 350, 400, 490, 2060], "gas's_bonds_Å": [1.149], "nearest_contacts_Å": "N···Al 1.90, N···N 2.27, N···N 2.33, N···Al 2.35, N···N 2.37, N···Al 2.43", "gas's_Bader_charge": -0.66, "from_its_centre_to_the_untouched_film's_nearest_atom_Å": 2.11, "film's_largest_move_Å": "N 0.22", "film's_strain_energy_eV": 0.57, "film's_bonds_changed": "none", "gas's_atoms_from_its_centre_Å": "N 0.16 0.24 0.49; N -0.16 -0.24 -0.49", "film's_atoms_within_4_Å_of_that_centre": "Al 0.75 -0.76 1.99; N -2.43 -0.17 -0.39; N -0.80 2.33 0.15; Al 1.24 0.99 -1.92; N 1.92 -0.75 -1.50; Al -1.76 1.45 -1.23; N -0.73 -1.86 1.83; Al -2.36 -0.89 1.38; Al 1.11 2.55 0.80; N 2.19 1.90 -0.58; N -0.38 1.40 -2.63; Al 1.12 -2.44 -1.51; Al -0.74 -2.97 0.35; N 2.59 -0.70 1.51; Al 3.08 0.11 -0.26; N -0.80 -2.64 -1.51; Al -2.31 -1.49 -1.67; N 1.19 -3.17 0.29; N 0.34 0.06 3.57; Al -2.15 2.43 1.56; N -2.55 0.52 2.59; N 1.98 2.09 2.42; Al -0.65 -0.04 -3.80; Al 2.81 -2.49 0.89"}}}, "notes_on_the_results": {"doubts": ["The gas broke up or bonded to the film in 314 of the learned potential's 686 relaxations to a site, and in r²SCAN+rVV10's runs at 1 of 10 sites. Those runs are left out. Many starts force it into tight places, so that share isn't a likelihood. Such a reaction could hold it more tightly, or carry it through in another form.", "At cell 1's lowest site, the gas has taken 0.5 of an electron, so it's partly an ion, which semilocal functionals tend to favour.", "At cell 2's lowest site, the gas has taken 0.4 of an electron, so it's partly an ion, which semilocal functionals tend to favour.", "At cell 3's lowest site, the gas has taken 0.4 of an electron, so it's partly an ion, which semilocal functionals tend to favour.", "At cell 4's lowest site, the gas has taken 0.5 of an electron, so it's partly an ion, which semilocal functionals tend to favour.", "At cell 5's lowest site, the gas has taken 0.7 of an electron, so it's partly an ion, which semilocal functionals tend to favour."]}, "run_times": ["r²SCAN+rVV10 relaxation and vibrations of the free gas, in VASP (2 atoms): 443 s on 16 vCPUs (Intel Xeon).", "single points in r²SCAN+rVV10, then rev-vdW-DF2, then r²SCAN, then PBE0-D3(BJ), in VASP, 11 runs (2 to 110 atoms): 156 to 1,251 s each on 16 vCPUs (AMD EPYC, Intel Xeon).", "r²SCAN+rVV10 relaxation of the film alone, in VASP, 6 runs (108 atoms): 91 to 372 s each on 16 vCPUs (AMD EPYC, Intel Xeon).", "the search for sites and paths with the learned potential PET-MAD-S 1.6, 5 runs (110 atoms): 950 to 1,816 s each on 16 vCPUs (AMD EPYC).", "r²SCAN+rVV10 relaxation of the gas at a site, in VASP, 10 runs (110 atoms): 165 to 446 s each on 16 vCPUs (AMD EPYC, Intel Xeon).", "single points in r²SCAN+rVV10, in VASP, 5 runs (108 atoms): 167 to 271 s each on 16 vCPUs (AMD EPYC, Intel Xeon).", "r²SCAN+rVV10 vibrations of the gas in the held film, in VASP, 5 runs (110 atoms): 555 to 818 s each on 16 vCPUs (AMD EPYC, Intel Xeon)."]}